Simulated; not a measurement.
{"formula": "LaNiPtGa2", "space_group": "P4/nmm", "property": "Bader charges", "method": {"name": "r²SCAN, with Bader's analysis of the density", "program": "our DFT code", "known_error": "In our tests on over 100 crystals, our DFT code's and VASP's mean charges of an element differed by 0.01 e in the median, and by about 0.3 e at most, in perchlorates, where our DFT code's match a calculation with all the electrons."}, "notes": ["Sites are numbered by element in the order of the structure's list, and are given only where an element's atoms differ by 0.05 e or more.", "A Bader charge is not an oxidation state: in a salt it's usually smaller, and in an alloy it also counts how the atoms share the space.", "Our own script averages the atoms' charges, and gives any maximum of the density on a bond between two like atoms of a non-metal or metalloid to those atoms.", "Electrons between the atoms, as in an electride, count as an atom's unless the density has a maximum there.", "The values leave out spin–orbit coupling."], "values": {"mean_charges_e": {"La": 1.62, "Ni": -0.53, "Pt": -1.51, "Ga": 0.21}, "charges_of_unlike_sites_e": {"Ga1": 0.42, "Ga2": 0.0}, "mean_basin_volumes_Å3": {"La": 21.2, "Ni": 15.9, "Pt": 25.4, "Ga": 15.1}}, "structure": {"origin_choice": 2, "cell": {"a": 4.348, "c": 9.801}, "sites": [["La", "2c", 0.25, 0.25, 0.2393], ["Ni", "2a", 0.75, 0.25, 0], ["Pt", "2c", 0.25, 0.25, 0.6375], ["Ga", "2b", 0.75, 0.25, 0.5], ["Ga", "2c", 0.25, 0.25, 0.8949]], "relaxed_in": "r²SCAN", "starting_structure": "a calculated one from the Open Quantum Materials Database"}, "ground_state": {"method": "r²SCAN", "program": "our DFT code", "energy_above_hull_meV_per_atom": 8, "magnetic_order": "none"}, "run_times": {"this_property": ["Our DFT code, r²SCAN single point with Bader charges (10 atoms, 486 k-points): 35 s on 4 vCPUs (AMD EPYC)."]}}